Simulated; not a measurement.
{"conductor": "Ir (fcc)", "boundary": "Σ5 (310)[001] symmetric tilt boundary", "disorientation_deg": 36.9, "series": ["The resistance of grain boundaries in Ir (fcc): symmetric tilt about [001]", "The resistance of grain boundaries in Ir (fcc): the misorientation of the (310) twin, on other planes through [001]", "The resistance of the Σ5 (310)[001] symmetric tilt boundary in cubic conductors"], "method": "Landauer transmission at zero bias between two semi-infinite perfect crystals, from plane-wave PAW DFT in our DFT code, in r²SCAN, PBEsol, LAK (the meta-GGA of Lebeda, Aschebrock and Kümmel) and PBEsol+SOC (with spin–orbit coupling), all on one structure. The junction's potential comes from a slab of 82 atoms, with about 15 Å or more of each crystal, k-points that span 38 Å or more, a Gaussian smearing of 0.1 eV and no search for lower electronic states. The program then solved that slab again with Fermi–Dirac occupations at 300 K, on k-points that it chose for an error of 1% in the resistance (160 inequivalent ones in r²SCAN, where the table of runs counts the first run's). Each crystal's potential comes from a bulk run of its own. The plane waves fade out smoothly around 570 eV in r²SCAN, 330 eV in PBEsol, 570 eV in LAK and 330 eV in PBEsol+SOC. The conductance per area, G, is averaged over the electrons' energies at 300 K, with the atoms at rest, and is summed over 468 inequivalent k-points in r²SCAN, which the program refined. With G₁ and G₂ the perfect crystals' ballistic conductances, the specific resistance is 1/G − (1/G₁ + 1/G₂)/2, a formula that takes the arriving electrons' directions to be randomised. 1 fΩ m² is 10⁻¹⁵ Ω m².", "structure_found_by": "The clean boundary is flat, ordered and at 0 K. 1,660 trials on interatomic potentials, ranked by the learned potential PET-MAD, proposed its forms. r²SCAN relaxed the best in a periodic bicrystal, whose boundaries are about 14 Å apart, and this is the lowest that ended soundly, or the simplest that ties with it. It was then set between two perfect crystals at r²SCAN's lattice, which were held at the offset of that bicrystal's grains, and r²SCAN relaxed the 20 Å between them again, in a slab with about 7 Å or more of each.", "tests": "On 15 ordered grain boundaries in 11 conductors, 25 Å of each crystal in the slab changed the resistance by at most 0.5%. Relaxing a region about 10 Å thicker around each of those boundaries changed its resistance by at most 2%. As a second code, SIESTA with TBtrans repeated 200 of our smaller ordered boundaries in PBEsol, on the same structures and by the same formula. Of those, 95 had a guest, and 183 were drawn at random. It gave no result on 2 more. Our DFT code's whole resistance differed from SIESTA's by a median 1.3%, and by at most 20%.", "lab_check": "This method missed its lab check. As a share of what measured polycrystals show for each boundary crossed, which is itself uncertain by up to twofold, the median resistance of clean coincidence boundaries was about 90% in Al, 20% in Cu and 20% in Ni. Against less certain measurements it was about 50% in Au and 80% in Mo. Aluminium's coherent twin resisted 9 times as much as in its one measurement, in each of two programs. Earlier studies by this method missed too, as real boundaries in bulk metals resisted more than the calculated ones.", "doubts": ["Some of these results are doubtful; see the notes after them."], "results": {"r²SCAN": {"specific_resistance_fOhm_m2": 0.792, "conductance_per_fOhm_m2": 0.78, "perfect_crystal's_ballistic_conductance_per_fOhm_m2": 2.04, "percent_of_channels_reflected": 61.8, "program's_estimate_of_the_k_sum's_error_in_the_conductance_percent": 0.8}, "PBEsol": {"specific_resistance_fOhm_m2": 0.787, "conductance_per_fOhm_m2": 0.7853, "perfect_crystal's_ballistic_conductance_per_fOhm_m2": 2.06, "percent_of_channels_reflected": 61.8, "program's_estimate_of_the_k_sum's_error_in_the_conductance_percent": 0.8}, "LAK": {"specific_resistance_fOhm_m2": 0.822, "conductance_per_fOhm_m2": 0.7586, "perfect_crystal's_ballistic_conductance_per_fOhm_m2": 2.02, "percent_of_channels_reflected": 62.4, "program's_estimate_of_the_k_sum's_error_in_the_conductance_percent": 0.8}, "PBEsol+SOC": {"specific_resistance_fOhm_m2": 0.828, "conductance_per_fOhm_m2": 0.7458, "perfect_crystal's_ballistic_conductance_per_fOhm_m2": 1.95, "percent_of_channels_reflected": 61.7, "program's_estimate_of_the_k_sum's_error_in_the_conductance_percent": 0.9}}, "range_across_methods_as_percent_of_their_mean": 5.0, "resistivity_that_one_such_boundary_across_a_line_every_10_nm_would_add_uOhm_cm": {"r²SCAN": 7.92, "PBEsol": 7.87, "LAK": 8.22, "PBEsol+SOC": 8.28}, "copper_calculated_likewise": {"boundary": "Σ5 (310)[001] symmetric tilt boundary", "specific_resistance_fOhm_m2": {"r²SCAN": 0.153, "PBEsol": 0.152, "LAK": 0.157}, "this_boundary's_over_that": {"r²SCAN": 5.2, "PBEsol": 5.2, "LAK": 5.2}}, "the_boundary": {"about": "In r²SCAN, for the clean boundary in the periodic bicrystal. A bond joins atoms within 3.28 Å. An atom is disturbed if its neighbours lie, as a root mean square, over a tenth of the shortest bond from their places in either grain.", "lattice_constants_A": [3.845, 3.845, 3.845], "energy_J_m2": 1.66, "excess_volume_A3_per_A2": 0.41, "repeat's_area_A2": 23.4, "the_boundary's_plane_is": "a glide plane", "disturbed_atoms_per_nm2": 34.2, "net_bonds_missing_per_nm2": 25.7, "shortest_distances_A": {"bicrystal": {"Ir–Ir": 2.5}, "bulk": {"Ir–Ir": 2.72}}}, "its_electrons": {"method": "r²SCAN", "percent_reflected_at_0.15_eV_below_the_Fermi_level_at_it_and_0.15_eV_above": [62, 62, 61], "least_and_most_Bader_charge_e": {"between_the_crystals": {"Ir": [-0.06, 0.04]}, "in_the_lower_crystal": {"Ir": 0.0}}}, "structure": {"repeat_in_the_plane_A": [[3.845, 0.0, 0.0], [0.0, 6.0794, 0.0]], "lower_crystal": {"fills_the_heights_below_A": 3.85, "vectors_A": [[-3.845, 0.0, 0.0], [0.0, -6.0794, 0.0], [1.9225, -1.8238, 0.6079]], "atoms_A": [["Ir", 2.884, 2.432, 6.586]]}, "atoms_between_A": [["Ir", 2.884, 3.645, 4.161], ["Ir", 0.961, 1.826, 4.755], ["Ir", 2.884, -0.003, 5.372], ["Ir", 0.961, 4.254, 5.977], ["Ir", 2.884, 2.421, 6.595], ["Ir", 0.961, 0.613, 7.181], ["Ir", 2.884, 4.856, 7.803], ["Ir", 0.961, 3.039, 8.425], ["Ir", 2.884, 1.212, 9.019], ["Ir", 0.961, 5.476, 9.593], ["Ir", 2.884, 3.664, 10.242], ["Ir", 0.961, 1.813, 10.869], ["Ir", 2.884, 0.018, 11.462], ["Ir", 0.961, 4.25, 11.967], ["Ir", 2.884, 2.444, 12.689], ["Ir", 0.961, 0.506, 13.189], ["Ir", 0.961, 3.546, 14.371], ["Ir", 2.884, 5.484, 14.871], ["Ir", 0.961, 1.211, 15.593], ["Ir", 2.884, 3.058, 16.098], ["Ir", 0.961, 4.853, 16.691], ["Ir", 2.884, 0.624, 17.318], ["Ir", 0.961, 2.436, 17.967], ["Ir", 2.884, 4.251, 18.541], ["Ir", 0.961, 0.0, 19.135], ["Ir", 2.884, 1.816, 19.757], ["Ir", 0.961, 3.653, 20.379], ["Ir", 2.884, 5.46, 20.965], ["Ir", 0.961, 1.215, 21.583], ["Ir", 2.884, 3.037, 22.188], ["Ir", 0.961, 4.865, 22.805], ["Ir", 2.884, 0.605, 23.399]], "upper_crystal": {"fills_the_heights_above_A": 23.71, "vectors_A": [[3.845, 0.0, 0.0], [0.0, 6.0794, 0.0], [-1.9225, 1.8238, 0.6079]], "atoms_A": [["Ir", 0.961, 3.648, 20.366]]}}, "notes_on_the_results": {"doubts": ["In the transmission's longer slab r²SCAN leaves a force of 0.10 eV/Å on a relaxed atom."]}, "run_times": ["r²SCAN relaxation between two leads, in our DFT code (56 atoms): 14 s on one H200.", "r²SCAN transmission in our DFT code (82 atoms): 197 s on one H200.", "PBEsol transmission in our DFT code (82 atoms): 117 s on one H200.", "LAK transmission in our DFT code (82 atoms): 182 s on one H200.", "PBEsol+SOC transmission in our DFT code (82 atoms): 387 s on one H200."]}